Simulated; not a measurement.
{"formula": "V6CN2", "space_group": "P4_2/mnm", "property": "magnetic ground state among collinear orders", "method": {"name": "r²SCAN", "program": "dft", "known_error": "On metals of V to Ni other than oxides and halides in our tests, it told rightly whether a magnet has a net moment or is an antiferromagnet in 82 of 96, made strong magnets' net moments 14% too large on average, and gave moments to 13 of 22 that have no magnetic order. Its competing phases and elements may have used any of our builds. Put on one zero, their energies agreed within 0.13 meV per atom in nine of ten, but about one magnetic run in fifty ended in another state."}, "notes": ["The moments are spins alone, and a site's is that within a sphere whose radius is about 0.4 of its atom's shortest bond.", "A label such as V1 counts that element's sites, in the structure's order.", "The polarisation is averaged over about 0.1 eV."], "caution": "Some of these results are doubtful; see the notes after them.", "structure": {"cell": {"a": 4.703, "c": 8.714}, "sites": [["V", "4f", 0.2967, 0.2967, 0], ["V", "8j", 0.2946, 0.2946, 0.3314], ["C", "2a", 0, 0, 0], ["N", "4e", 0, 0, 0.3333]], "relaxed_in": "r²SCAN", "starting_structure": "a calculated one from the Alexandria database"}, "values": {"magnetic_order": "ferromagnetic", "kind_of_order_is_decided_in_this_method": false, "net_moment_μB_per_formula_unit": 0.51, "magnetisation_T": 0.061, "site_moments_μB": {"V1": 0.05, "V2": 0.07}, "spin_polarisation_at_fermi_level_percent": 1, "list_of_orders": [{"order": "parallel spins", "energy_meV_per_magnetic_atom": 0}, {"order": "no moments", "energy_meV_per_magnetic_atom": 0.1}]}, "ground_state": {"method": "r²SCAN", "program": "dft", "energy_above_hull_meV_per_atom": 86}, "notes_on_the_results": {"notes": ["By their coarse meshes of k-points, the list's energies can be several meV off.", "The magnetic order is undecided, since the lowest states are too close to rank with confidence. One of them has no moments, and the values are for another. The pairs that N bridges at over 140° are V–N–V at 3.92 Å (179°) and 3.97 Å (179°). DFT often gives a metal weak moments that the real one lacks, so this one's may not be real.", "This is the lowest state found from eight collinear starts. The list's distances and energies, per V, are from rougher runs with fewer k-points, on the structure relaxed from parallel spins. With the two compared states relaxed and with the full k-points, the best other state lies 0.1 meV per V higher."]}}